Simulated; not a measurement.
{"formula": "YbH2", "space_group": "P6_3/mmc", "property": "optical response and colour of a metal", "method": {"name": "r²SCAN", "program": "dft", "known_error": "In our tests on 21 metals, its reflectance near 633 nm missed the measured one by 4 percentage points in the median, but by 19 to 28 in copper, TiN and AuAl₂, and in an earlier test by 38 in VN."}, "notes": ["The spectrum is that of independent particles, without local fields or spin–orbit coupling. The free electrons' damping isn't calculated, but taken as 0.1 eV. The transitions between bands are smeared by 0.1 eV, and their lifetimes, which would smooth peaks and dips, are left out.", "A reflectance is a flat surface's at normal incidence, and the colour is that of its mirror reflection in daylight. They and ε are means over polarisations. The film is free-standing and has that mean ε, and the sunlight is AM1.5G. The sphere is far smaller than the wavelength, and a value for a range is a mean over photon energy. The dip is the lowest clear local minimum from 390 to 750 nm, and its place is only rough.", "Correlation, which makes the electrons of a narrow f band heavier, is left out, so the real plasma energies are probably lower. r²SCAN misplaces the f levels of Yb, so the transitions from or to them are unreliable.", "The lowest plasmon is taken as the first energy at which ε₁ rises through zero with an ε₂ under 2, or under 5 if that zero is sharp. The strongest peak of energy loss can lie far higher. Over 8 eV ε₁ often grazes zero, so the plasmon can be many eV wide, and another zero could have counted. Its energy hasn't been tested against measurement.", "The remaining notes are on the crystal's structure and ground state.", "r²SCAN binds trivalent Yb too weakly, by about 0.6 eV for each Yb atom beyond its usual error, and divalent YbCl₂ by 0.4, in our tests against measurement."], "caution": "The crystal's structure or ground state is in some doubt; see the notes after the results.", "values": {"unscreened_plasma_energy_of_free_electrons_eV": 1.67, "least_unscreened_plasma_energy_over_polarisations_eV": 1.39, "polarisation_of_plasmon_and_onset": "across c", "lowest_plasmon_eV": 11.82, "interband_onset_eV": 0.35, "reflectance_percent": {"450 nm": 26, "550 nm": 38, "633 nm": 34, "650 nm": 34}, "permittivity_at_633_nm": {"ε1": 5.0, "ε2": 9.1}, "dip_in_reflectance": {"wavelength_nm": 700, "reflectance_percent": 32}, "interband_ε2": {"0.5 eV": 6.1, "0.75 eV": 7.6, "1 eV": 13, "1.25 eV": 11, "1.5 eV": 8.3, "2 eV": 9.4, "3 eV": 2.3, "5 eV": 3.2}, "colour_CIELAB": {"L*": 66, "a*": -5, "b*": 15, "C*": 16}, "sunlight_absorbed_by_an_opaque_piece_percent": 67, "daylight_through_a_10_nm_film_percent": 47, "width_of_hyperbolic_range_eV": 0.0, "absorption_of_a_small_sphere_in_water_um2_per_um3": {"400 to 700 nm": 25, "700 to 1350 nm": 7.6}, "mean_interband_ε2_from_800_to_2500_nm": 9.6}, "structure": {"cell": {"a": 3.727, "c": 5.21}, "sites": [["Yb", "2c", "1/3", "2/3", 0.25], ["H", "2a", 0, 0, 0], ["H", "2d", "1/3", "2/3", 0.75]], "relaxed_in": "r²SCAN", "starting_structure": "a calculated one from the Open Quantum Materials Database"}, "ground_state": {"method": "r²SCAN", "program": "dft", "energy_above_hull_meV_per_atom": 58, "magnetic_order": "none"}, "notes_on_the_results": {"notes": ["The free electrons' plasma energy is 1.67 eV (1.8 across c and 1.4 along c). The plasmon is given for light polarised across c, where the crystal conducts best. That polarisation's ε₁ first rises through zero at 0.40 eV, but with an ε₂ of 7.2 that is too damped to count as a plasmon. The lowest zero that is sharp, or has little loss, is the plasmon at 11.82 eV.", "Up to 8 eV, the mean ε₂ of the transitions between bands has local peaks of 13 at 1.1 eV, 10 at 2.1 eV and 10 at 6.2 eV. For light polarised across c, the ε₂ of the transitions between bands first reaches 1 at 0.35 eV. A clear window, in which it stays under 1 just above the plasmon, is looked for only where the plasmon lies under 5 eV.", "Between 0.5 and 5 eV, a small sphere of it in water absorbs with its most prominent peak at 2.72 eV, where its cross-section for each volume is 39 μm² per μm³ and ε is 0.14 + 4.1i. The sphere's plasmon needs ε₁ near −3.5 and a small ε₂.", "From 7.15 eV to 7.86 eV, ε₁ is negative for one polarisation and positive for another, and that is the widest of several such stretches. But to count as hyperbolic it has to be larger in size than ε₂ in both, and no such range is 0.05 eV wide. Within that stretch it comes nearest at 7.72 eV, where ε is 0.39 + 3.9i across c and −2.4 + 4.1i along c.", "The remaining notes are on the crystal's structure and ground state.", "The crystal lies 58 meV per atom above another structure of this formula, one from the Materials Project in space group Fm-3m.", "r²SCAN puts ytterbium's filled 4f states too high, which often closes a gap. In that functional the crystal's electrons nearly fill whole bands, so the real one may well be a semiconductor.", "Spin–orbit coupling takes the ground state's density of states at the Fermi level from 0.13 to 0.26 per eV per atom."]}, "run_times": {"this_property": ["r²SCAN single point with independent-particle optics (6 atoms, 1,296 k-points, 60 bands, k·p interpolation between the k-points): 28 s on 4 vCPUs (AMD EPYC)."]}}